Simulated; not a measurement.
{"formula": "Ag6AuBi", "space_group": "P-6m2", "property": "orbital make-up of the electronic states", "method": {"name": "r²SCAN, with Löwdin's projections of the states", "program": "our DFT code", "known_error": "In our tests on 61 crystals, our DFT code and VASP agreed within 0.05 eV on a centre and 1 point on a share nine times in ten, but another choice of orbitals often changes a share by 10 to 60% of itself, and typically moves a centre by 0.1 eV, or by 0.3 for an early metal's d and 0.7 for a metal's p."}, "notes": ["Our DFT code projects the states on free atoms' orbitals, made orthogonal by Löwdin's method, and our own script averages over energy, so counts and shares are approximate.", "A shell's centre is the mean energy of the middle 80% of its filled states, over all its element's atoms, and its marks are the means around their 10% and 90% points. Its count includes its share of the bonds, so a formally empty shell has one too.", "Energies are from the Fermi level, and states are counted down to −12 eV, or −17 for Bi 6s and Bi 6p. A shell may have gaps between its marks, so its centre is a mean and needn't be a level. Weight in a distant band can pull a mark far out, and the centre too.", "Densities of states are of both spins, and are converged to about 5%, except beside narrow peaks and in dips. Those at the Fermi level are averaged over about 0.1 eV, so beside a steep edge they take in its tail.", "These states are calculated without spin–orbit coupling, which would split Au 5d and Bi 6p."], "caution": "Some of these results are doubtful; see the notes after them.", "structure": {"cell": {"a": 6.001, "c": 4.834}, "sites": [["Ag", "3j", 0.5081, 0.4919, 0], ["Ag", "3k", 0.8347, 0.1653, 0.5], ["Au", "1a", 0, 0, 0], ["Bi", "1d", "1/3", "2/3", 0.5]], "relaxed_in": "r²SCAN", "starting_structure": "a calculated one from the Alexandria database"}, "values": {"filled_shells": {"Ag 4d": {"electrons_per_atom": 9.9, "centre_eV": -4.84, "lower_mark_eV": -6.1, "upper_mark_eV": -3.5}, "Au 5d": {"electrons_per_atom": 9.8, "centre_eV": -4.11, "lower_mark_eV": -5.9, "upper_mark_eV": -3.0}, "Bi 6s": {"electrons_per_atom": 1.9, "centre_eV": -11.25, "lower_mark_eV": -12.2, "upper_mark_eV": -3.4}, "Bi 6p": {"electrons_per_atom": 3.8, "centre_eV": -3.53, "lower_mark_eV": -6.5, "upper_mark_eV": -0.6}}, "states_at_the_fermi_level_per_eV_per_atom": 0.25, "mean_states_per_eV_per_atom_in_ranges_from_the_fermi_level": {"−1.5 to 0 eV": 0.27, "−0.3 to 0 eV": 0.26, "0 to 0.3 eV": 0.23, "0 to 1.5 eV": 0.28}, "shares_at_the_fermi_level_percent": {"Bi 6p": 27, "Ag 4d": 13, "Au 5d": 2, "Bi 6s": 2, "the rest": 56}, "states_at_the_fermi_level_per_eV_per_atom_of_its_element": {"Ag 4d": 0.042, "Au 5d": 0.048, "Bi 6s": 0.047, "Bi 6p": 0.52}}, "ground_state": {"method": "r²SCAN", "program": "our DFT code", "energy_above_hull_meV_per_atom": 66, "magnetic_order": "none"}, "notes_on_the_results": {"notes": ["Within 1.5 eV of the Fermi level the density of states, per eV and atom and averaged over about 0.1 eV, is highest (0.34) at +0.45 eV. Within 1.5 eV of the Fermi level it is lowest (0.22) at +0.15 eV.", "The rest of the states lies in shells that aren't named, such as most elements' outer s, or in no orbital, as between the atoms. At the Fermi level it is so large that the named shells are a poor description. Most metals' empty p shells aren't projected on, so their neighbours' counts and shares take in part of that weight."]}, "run_times": {"this_property": ["Our DFT code, r²SCAN single point with density of states (8 atoms, 392 k-points, 2,366-point k-mesh for the density of states): 68 s on 4 vCPUs (Intel Xeon)."]}}